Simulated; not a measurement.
{"formula": "BaCdSbH", "space_group": "P4/nmm", "property": "spin–orbit splittings at the band edges", "method": {"name": "r²SCAN with spin–orbit coupling", "program": "dft", "known_error": "In our tests on 11 semiconductors with no atom heavier than tellurium, r²SCAN's split-off energies were typically 5% under the measured ones (in Carrier and Wei, arXiv:cond-mat/0403409), while its gaps are usually too narrow, and its spin splittings have had only one test against measurement (Sakano et al., arXiv:1205.3005)."}, "notes": ["The bands, and so the gap, were made self-consistent with spin–orbit coupling, with no atom moved.", "The remaining notes are on the crystal's structure and ground state.", "With spin–orbit coupling a gap in r²SCAN+rVV10 is usually too narrow, so it needn't be nearer the real one than the gap without."], "caution": "The crystal's structure or ground state is in some doubt; see the notes after the results.", "values": {"r²SCAN_gap_without_the_coupling_eV": 0.12, "r²SCAN_gap_with_the_coupling_eV": 0.0}, "structure": {"origin_choice": 2, "cell": {"a": 4.66, "c": 9.205}, "sites": [["Ba", "2c", 0.25, 0.25, 0.3601], ["Cd", "2a", 0.75, 0.25, 0], ["Sb", "2c", 0.25, 0.25, 0.8052], ["H", "2b", 0.75, 0.25, 0.5]], "relaxed_in": "r²SCAN+rVV10", "starting_structure": "a calculated one, made by putting other elements into a structure from the Materials Project or the Crystallography Open Database and relaxing it with the learned potential PET-OMat"}, "ground_state": {"method": "r²SCAN+rVV10", "program": "dft", "energy_above_hull_meV_per_atom": 45, "magnetic_order": "none"}, "notes_on_the_results": {"notes": ["With the coupling any gap is under 0.05 eV in this functional, so there are no band edges to tell of.", "HSE06 with the coupling keeps a gap, of 0.23 eV.", "The remaining notes are on the crystal's structure and ground state.", "The crystal lies 45 meV per atom above another structure of this formula, one from our own calculations in space group P3m1.", "In r²SCAN+rVV10, a gap as narrow as this crystal's is often half the real one, or less."]}, "run_times": {"this_property": ["r²SCAN single point, 2 runs (8 atoms): 6 s (75 k-points) and 13 s (192 k-points) on 4 vCPUs (Intel Xeon).", "r²SCAN single point with band energies, 3 runs (8 atoms, 128 k-points): from 9 s (bands at 3 k-points) to 25 s (bands at 66 k-points) on 4 vCPUs (Intel Xeon), summing to 46 s.", "r²SCAN+SOC single point with band energies (8 atoms, 64 k-points, with a search for the band edges over many further k-points): 9 s on 16 vCPUs (AMD EPYC).", "Together these used 6.7 vCPU-minutes."]}}